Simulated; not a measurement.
{"formula": "V3Ga", "space_group": "Pm-3n", "property": "the elastic constants, and the bulk, shear and Young's moduli, in a hybrid", "method": {"name": "small strains in a hybrid, starting from the crystal as relaxed in r²SCAN0", "program": "dft", "run_in": "r²SCAN0", "in_general": "The crystal is strained slightly along each independent direction, in the hybrid that relaxed it and its own magnetic order. Each cell's atoms are relaxed on a coarse k-mesh, and r²SCAN's change of stress on a fine one corrects for that, except in a magnetic or correlated insulator, or where a strain nearly closes r²SCAN's gap. The moduli are Hill's means at 0 K. The DFT code relaxes the crystal and each strained cell's atoms, and gives the stresses. Our own scripts combine them and fit the constants.", "caveats": ["Those differ slightly, which adds to the error of any difference between the runs, and can by itself fail a check."]}, "caution": "Some of these results are doubtful; see the notes after them.", "values": {"bulk_modulus_in_GPa": 120, "shear_modulus_in_GPa": 85, "Young's_modulus_in_GPa": 206}, "structure": {"cell": {"a": 4.922}, "sites": [["V", "6c", 0.25, 0, 0.5], ["Ga", "2a", 0, 0, 0]], "relaxed_in": "r²SCAN0", "starting_structure": "a calculated one from the Materials Project"}, "notes_on_the_results": {"notes": ["The DFT code strained the relaxed crystal in r²SCAN0. Its largest moment is 1.96 μB. Its stresses are corrected for a coarse k-mesh by runs of r²SCAN. r²SCAN has next to no gap there, so a second coarse mesh checks that correction. With unscreened exchange a metal's shear constants may be further off. HSE06 is poor for d metals. In a magnetic alloy or element, r²SCAN0 has several states of the d orbitals, and one of lower symmetry may lie below this one. In our tests in HSE06 one did in four of eight such metals, by 0.04 to 0.21 eV per atom.", "Elastic constants in GPa (atoms relaxed under strains of about 2%, averaged over magnetic domains): C₁₁ = 244, C₁₂ = 57.9, C₄₄ = 79.5.", "A polycrystal, by Hill's mean: bulk modulus 120 GPa, shear modulus 84.7 GPa, Young's modulus 206 GPa, Poisson's ratio 0.21.", "With 175 k-points on the coarse mesh in place of 108, the bulk and shear moduli are 120 and 86.7 GPa, and single strains' stiffnesses move by up to 10%.", "Held at r²SCAN0's lattice and not its own, and with its atoms relaxed, r²SCAN gives a bulk modulus of 98.4 GPa and a shear modulus of 64.1 GPa."], "on_the_method": {"caveats": ["The DFT code strained the relaxed crystal in r²SCAN0. Its largest moment is 1.96 μB. Its stresses are corrected for a coarse k-mesh by runs of r²SCAN.", "With 175 k-points on the coarse mesh in place of 108, the bulk and shear moduli are 120 and 86.7 GPa, and single strains' stiffnesses move by up to 10%.", "r²SCAN has next to no gap there, so a second coarse mesh checks that correction. With unscreened exchange a metal's shear constants may be further off. HSE06 is poor for d metals. In a magnetic alloy or element, r²SCAN0 has several states of the d orbitals, and one of lower symmetry may lie below this one. In our tests in HSE06 one did in four of eight such metals, by 0.04 to 0.21 eV per atom."]}}, "run_times": {"this_calculation": ["r²SCAN relaxation in a fixed cell for the elastic constants, 5 runs (8 atoms, 14×14×14 k-mesh, spin-polarised): from 3.4 min (4 steps) to 28 min (6 steps) on 16 vCPUs, summing to 73 min.", "r²SCAN0 relaxation in a fixed cell for the elastic constants, 3 runs (8 atoms, 108 k-points, spin-polarised): from 2.6 min (1 step) to 14 min (5 steps) on 16 vCPUs, summing to 28 min.", "r²SCAN0 relaxation in a fixed cell for the elastic constants, 2 runs (8 atoms, 108 k-points, spin-polarised): 1.9 min (5 steps) and 5.1 min (4 steps) on 16 vCPUs.", "r²SCAN single point for the elastic constants, 9 runs (8 atoms, spin-polarised): from 9 s (108 k-points) to 18 s (175 k-points) on 4 vCPUs (AMD EPYC), summing to 2.1 min.", "r²SCAN single point for the elastic constants, 5 runs (8 atoms, 14×14×14 k-mesh, spin-polarised): 68 s to 2.9 min each on 16 vCPUs (AMD EPYC), summing to 11 min.", "r²SCAN0 single point for the elastic constants (8 atoms, 175 k-points, spin-polarised): 9.4 min on 16 vCPUs (AMD EPYC).", "r²SCAN0 single point for the elastic constants, 3 runs (8 atoms, 175 k-points, spin-polarised): 85 s to 1.8 min each on 16 vCPUs (AMD EPYC), summing to 4.9 min.", "Together these used 36 vCPU-hours."]}}